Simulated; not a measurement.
{"reaction": "[Al(H₂O)₆]³⁺ + SO₃²⁻ ⇌ [Al(SO₃)(H₂O)₅]⁺ + H₂O", "what": "Binding of SO₃²⁻, to give Al(III) with 1 × sulfite, at a net charge of +1", "ligand": {"name": "sulfite", "as_a_neutral_molecule": "H₂SO₃", "SMILES_without_its_movable_protons,_and_with_its_donors_numbered": "[O-:1][S:4]([O-:2])=[O:3]"}, "about": "An equilibrium in water at 25 °C and infinite dilution, of the sort that decides what wet etches, cleans and polishes dissolve and keep in solution. A complex here has one central atom, and is given in its lowest form found, with whatever number of bound waters that has. Ions and ligands are crossed to fill series, so many of these species would really precipitate, polymerise or react further, or form too slowly to be seen, and none of that is considered.", "series": ["Binding of SO₃²⁻, to give M(III) with 1 × sulfite, at a net charge of +1", "Binding of L, with a charge of −2, to give Al(III) with 1 × L, at a net charge of +1", "Binding of SO₃²⁻, to give Al(III) with n × sulfite, at a net charge of +3 − 2n"], "method": {"solvent": "There are two models of the water, both inside a continuum. The fuller one gives each solute 12 explicit outer waters, beyond any that are bound to its centre. The other has no outer waters. The continuum has no hydrogen bonds, and hydrates small or highly charged ions too weakly, so without outer waters a reaction that neutralises charge is often too favourable by many powers of ten.", "structures": "The learned potential OrbMol-v2, with a cheap continuum and corrections from DFT, searched the number of bound waters, the donors, the protons' places, the shape and the conformation. The lowest forms were then relaxed in B3LYP-D4 by PySCF, in C-PCM water with SMD's radii, with def2-SVP on H to F, def2-TZVP on heavier atoms (less the main groups' f functions), and diffuse functions on N, chalcogens and halogens. They were ranked by their free energy in ωB97M-V, the main method, less 8 kJ/mol for each bound water, which is our estimate of its gain from outer waters. The lowest was given outer waters, as were any close second and any likely form with one or two more bound waters, which may last only among outer ones. The lowest of those was then taken, by that method and the potential's vibrations, or by DFT's own where those were in doubt. It's used in every method. The model with no outer waters uses the form from which that cluster was begun, which needn't be its own lowest. Except under its clusters, a species is described below as it is with no outer waters.", "outer_waters": "The learned potential searched about 250 arrangements of the outer waters on that form, and B3LYP-D4 relaxed the whole of the likeliest cluster in which the solute keeps its protons and ligands. Its vibrations are from one-sided differences of DFT's forces, less the potential's estimate of their anharmonic error. A solute X has the chemical potential of X(H₂O)₁₂, less that of (H₂O)₁₂ at a twelfth of the liquid's concentration. One minimum so stands for the liquid's many arrangements. Bound waters may come off as it relaxes, which leaves more than 12 outer ones, and those further ones are subtracted at water's own chemical potential. The solute's conformation isn't searched again among the waters, so it may keep an inner hydrogen bond that they would really open. A free ligand, or an ion with only water's ligands, usually has the mean of two or three independent searches. Any CCSD(T) value with outer waters is ωB97M-V's, plus what CCSD(T) changes in the reaction without them, in which each proton is for this counted as H₃O⁺ less H₂O. There is none if a species has another form among the waters.", "free_energies": "All methods share the terms for nuclear motion: a rigid rotor with B3LYP-D4's unscaled harmonic vibrations, from differences of its forces, with Grimme's free-rotor entropy for modes under about 100 cm⁻¹. Small imaginary wavenumbers, which waters' nearly free turns often give, count as real. The terms include the spin's multiplicity and the symmetry number, which for a complex and its clusters is that of its donors on the nearest ideal polyhedron, halved if it's chiral and its ligand isn't. A linear complex has the whole molecule's, if that is larger. Other forms, conformers and orbital degeneracy aren't counted. Solutes are at 1 mol/L, and water is the pure liquid.", "energies": "Final energies are single points by PySCF, in the def2-TZVPD basis with density fitting, in SMD's continuum of water at 25 °C, with SMD18's radii for Br and I and at least 2 Å for each metal. Elements past Kr have def2's scalar-relativistic core potentials, and there is no other relativity, no spin–orbit coupling and no counterpoise correction. The second continuum is C-PCM, with 1.2 times the van der Waals radii (1.32 Å for H, and at least 2.4 Å for metals) and no surface tensions. The values in a vacuum are on the same structures. There most ions with two or more negative charges don't bind their last electrons, which only the basis holds in. CCSD(T) is a composite estimate of its basis limit in a vacuum, with ωB97M-V's solvation energy added: Hartree–Fock in quadruple zeta, MP2's correlation extrapolated from triple and quadruple zeta (both by PySCF), and Psi4's DLPNO-CCSD(T) less its local MP2 in triple zeta, with its normal cut-offs, but for a tight one on pairs and looser ones on triples. The bases are jun-cc-pV(n+d)Z for H, B to F and Al to Cl, cc-pwCVnZ for the d block, and aug-cc-pwCVnZ less its highest diffuse shell for the heavier p block, with core potentials from Cu on. The d block's outer cores and the heavier p block's d shells are correlated, and other cores are frozen. On 14 small reactions of ours, the local approximation was 0.014 eV (0.6% of their mean size) from canonical CCSD(T) on average, and at most 0.04 eV (3%), and bound every complex a little too weakly.", "water": "With outer waters, a water molecule's chemical potential is the step from (H₂O)₁₂ to (H₂O)₁₃, by the means of about 16 searches of each. Without them, it's that of one molecule in the continuum, at 55.34 mol/L.", "properties": "Charges, spins and Wiberg's bond orders are of ωB97M-V's orbitals in SMD, in intrinsic atomic orbitals that are built on the free atoms' Hartree–Fock orbitals. The frontier levels are that calculation's too, where the lowest empty one is often a diffuse state, and the dipole is about the centre of mass.", "tests": "Of 464 species that were searched again with twice the starts, 13 came out over 14 kJ/mol lower with outer waters, which is 2.5 powers of ten in a constant, and 13 as much higher. The largest fall was 25 kJ/mol. Of 925 searches of outer waters on ions that had several, 1 ended over 25 kJ/mol above their middle one, or the lower of two. Such a stray is left out, but wouldn't be noticed in a complex with a ligand, which nearly always has only one. In 189 reactions with no outer waters, ωB97M-V/def2-QZVPPD was 2.9 kJ/mol from the main method on average (4.2% of their free energies' mean size). In 189 reactions with no outer waters, ωB97M-V by Psi4 was 0.9 kJ/mol from the main method on average (1.3% of their free energies' mean size).", "runs": "The runs below include those on rival forms, whose warnings needn't apply to the forms that are used."}, "results": [{"model": "with 12 outer waters", "equation": "[Al(H₂O)₆]³⁺ + SO₃²⁻ ⇌ [Al(SO₃)(H₂O)₅]⁺ + H₂O", "known_error": "Against 553 binding constants that were measured, or follow from measured constants, ωB97M-V's values with 12 outer waters were 2.5 powers of ten off on average (50% of their mean size), with a mean error of +1.8. The other methods' average misses were: PBE0-D3(BJ) 3.3, r²SCAN-D4 2.9, CCSD(T) 2.5 (on 131). Between like-charged cases that differ only in the ion or the ligand, the 2741 changes were off by 67% of their measured mean size, and 92% of the 1754 of a power of ten or more had the right sign. Within one oxidation state, the 2708 changes were off by 67% of their measured mean size, and 92% of the 1736 of a power of ten or more had the right sign. The check of ωB97M-V, whose marks were 2 powers of ten, 50% and 85%, was missed. For the 172 with a ligand that we class, like this one, as binding by two donors, the mean error was +2.3, with a standard deviation of 1.8. For the 22 with this case's charges, the mean error was +1.6, with a standard deviation of 1.7. For the 10 with this ion, the mean error was +3.8, with a standard deviation of 4.7. Too few have this ligand to give an error for those.", "scatter": "Independent searches of one solute's outer waters scatter by about 6 kJ/mol, which here is a standard deviation of about 1.3 in the value.", "log₁₀ K of binding": {"ωB97M-V": 8.9, "PBE0-D3(BJ)": 10.5, "r²SCAN-D4": 9.1}, "agreement": "The 3 methods agree in sign, and span 1.6, or 18% of ωB97M-V's value. They share the structures and the model of the water, whose errors aren't in that spread."}, {"model": "with no outer waters", "equation": "[Al(H₂O)₆]³⁺ + SO₃²⁻ ⇌ [Al(HSO₃)(OH)(H₂O)₄]⁺ + H₂O", "known_error": "Against 553 binding constants that were measured, or follow from measured constants, ωB97M-V's values with no outer waters were 9.3 powers of ten off on average (185% of their mean size), with a mean error of +9.3. The other methods' average misses were: PBE0-D3(BJ) 10.0, r²SCAN-D4 10.1, LC-ωPBE-D3(BJ) 10.4, CCSD(T) 9.1 (on 188). Between like-charged cases that differ only in the ion or the ligand, the 2741 changes were off by 121% of their measured mean size, and 93% of the 1754 of a power of ten or more had the right sign. Within one oxidation state, the 2708 changes were off by 120% of their measured mean size, and 93% of the 1736 of a power of ten or more had the right sign. The check of ωB97M-V, whose marks were 2 powers of ten, 50% and 85%, was missed. For the 172 with a ligand that we class, like this one, as binding by two donors, the mean error was +9.8, with a standard deviation of 4.6. For the 22 with this case's charges, the mean error was +14.4, with a standard deviation of 6.3. For the 10 with this ion, the mean error was +20.4, with a standard deviation of 11.9. Too few have this ligand to give an error for those.", "log₁₀ K of binding": {"ωB97M-V": 25.6, "PBE0-D3(BJ)": 26.6, "r²SCAN-D4": 26.7, "LC-ωPBE-D3(BJ)": 25.9, "CCSD(T)": 25.3}, "agreement": "The 5 methods agree in sign, and span 1.4, or 5% of ωB97M-V's value. They share the structures and the model of the water, whose errors aren't in that spread.", "in_another_continuum": {"ωB97M-V in C-PCM": 39.6}}], "free_energy's_parts_kJ_per_mol": {"ωB97M-V energy in a vacuum": -2681.5, "ωB97M-V SMD solvation": 2524.1, "B3LYP-D4 nuclear motion, with spin and symmetry": 10.9, "total with no outer waters": -146.4, "ωB97M-V change to the model with outer waters": 95.7, "total with 12 outer waters": -50.7}, "species": [{"species": "[Al(H₂O)₆]³⁺", "spin": "singlet", "coordination_number": 6, "shape": "octahedral", "bonds_to_the_centre": [{"donor": "H₂O", "B3LYP-D4_lengths_Å": [1.901, 1.901, 1.902, 1.902, 1.902, 1.903], "ωB97M-V_bond_orders": [0.38, 0.38, 0.38, 0.38, 0.37, 0.38]}], "ωB97M-V_charges_e": {"Al": 1.6, "H₂O, on average": 0.23}, "most_positive_proton": {"on": "O", "ωB97M-V_charge_e": 0.462, "B3LYP-D4_bond_length_Å": 0.973}, "ωB97M-V_levels_eV": {"highest filled": -13.354, "lowest empty": 0.156}, "ωB97M-V_dipole_D": 2.11, "ωB97M-V_SMD_solvation_energy_kJ_per_mol": -1971.8, "CCSD_T1_diagnostic": 0.008, "B3LYP-D4_zero_point_energy_kJ_per_mol": 400.5, "B3LYP-D4_symmetric_stretch_of_the_bonds_to_the_centre_cm⁻¹": 475, "symmetry_number": 24, "searched": {"relaxations by the learned potential": 264, "constitutions ranked by DFT": 7, "forms that DFT began to relax": 2}, "its_clusters_with_outer_waters": [{"hydrogen_bonds_given_to_the_outer_waters": 12, "hydrogen_bonds_taken_from_them": 1, "ωB97M-V_charge_on_them_e": 1.05, "B3LYP-D4_bonds_to_the_centre_Å": {"H₂O": [1.897, 1.899, 1.904, 1.906, 1.91, 1.936]}, "ωB97M-V_chemical_potential_less_that_with_no_outer_waters_kJ_per_mol": -100.9}, {"hydrogen_bonds_given_to_the_outer_waters": 12, "hydrogen_bonds_taken_from_them": 1, "ωB97M-V_charge_on_them_e": 1.06, "B3LYP-D4_bonds_to_the_centre_Å": {"H₂O": [1.897, 1.903, 1.908, 1.912, 1.913, 1.917]}, "ωB97M-V_chemical_potential_less_that_with_no_outer_waters_kJ_per_mol": -102.1}, {"hydrogen_bonds_given_to_the_outer_waters": 12, "hydrogen_bonds_taken_from_them": 1, "ωB97M-V_charge_on_them_e": 1.04, "B3LYP-D4_bonds_to_the_centre_Å": {"H₂O": [1.903, 1.906, 1.907, 1.907, 1.916, 1.925]}, "ωB97M-V_chemical_potential_less_that_with_no_outer_waters_kJ_per_mol": -100.4}]}, {"species": "SO₃²⁻", "spin": "singlet", "ωB97M-V_most_negative_donor's_charge_e": -1.2, "ωB97M-V_levels_eV": {"highest filled": -7.497, "lowest empty": 1.403}, "ωB97M-V_dipole_D": 2.82, "ωB97M-V_SMD_solvation_energy_kJ_per_mol": -1006.7, "CCSD_T1_diagnostic": 0.023, "B3LYP-D4_zero_point_energy_kJ_per_mol": 24.2, "symmetry_number": 3, "searched": {"relaxations by the learned potential": 176, "constitutions ranked by DFT": 1, "forms that DFT began to relax": 4}, "its_clusters_with_outer_waters": [{"hydrogen_bonds_given_to_the_outer_waters": 0, "hydrogen_bonds_taken_from_them": 9, "ωB97M-V_charge_on_them_e": -0.74, "ωB97M-V_chemical_potential_less_that_with_no_outer_waters_kJ_per_mol": -51.6}, {"hydrogen_bonds_given_to_the_outer_waters": 0, "hydrogen_bonds_taken_from_them": 8, "ωB97M-V_charge_on_them_e": -0.67, "ωB97M-V_chemical_potential_less_that_with_no_outer_waters_kJ_per_mol": -49.1}, {"hydrogen_bonds_given_to_the_outer_waters": 0, "hydrogen_bonds_taken_from_them": 9, "ωB97M-V_charge_on_them_e": -0.72, "ωB97M-V_chemical_potential_less_that_with_no_outer_waters_kJ_per_mol": -54.0}]}, {"species": "[Al(HSO₃)(OH)(H₂O)₄]⁺", "spin": "singlet", "coordination_number": 6, "shape": "octahedral", "opposite_each_other": ["H₂O and H₂O", "H₂O and O of HSO₃", "H₂O and OH"], "bonds_to_the_centre": [{"donor": "O of HSO₃", "B3LYP-D4_lengths_Å": [1.881], "ωB97M-V_bond_orders": [0.47]}, {"donor": "OH", "B3LYP-D4_lengths_Å": [1.817], "ωB97M-V_bond_orders": [0.51]}, {"donor": "H₂O", "B3LYP-D4_lengths_Å": [1.941, 1.944, 1.95, 1.964], "ωB97M-V_bond_orders": [0.35, 0.35, 0.34, 0.33]}], "ωB97M-V_charges_e": {"Al": 1.47, "HSO₃": -0.71, "OH": -0.52, "H₂O, on average": 0.19}, "the_ligands'_movable_protons_are_on": {"O": 1}, "most_positive_proton": {"on": "O", "ωB97M-V_charge_e": 0.452, "B3LYP-D4_bond_length_Å": 0.972}, "ωB97M-V_levels_eV": {"highest filled": -9.941, "lowest empty": 0.415}, "ωB97M-V_dipole_D": 19.72, "ωB97M-V_SMD_solvation_energy_kJ_per_mol": -423.6, "CCSD_T1_diagnostic": 0.013, "B3LYP-D4_zero_point_energy_kJ_per_mol": 363.2, "symmetry_number": 1, "searched": {"relaxations by the learned potential": 220, "constitutions ranked by DFT": 30, "forms that DFT began to relax": 9}, "other_forms": [{"form": "[Al(SO₃)(H₂O)₅]⁺", "spin": "singlet", "shape": "octahedral", "donors": {"O of SO₃": 1, "H₂O": 5}, "free_energy_above_it_with_no_outer_waters_kJ_per_mol": {"ωB97M-V": 0.8, "PBE0-D3(BJ)": -1.0, "r²SCAN-D4": -0.9, "LC-ωPBE-D3(BJ)": -0.7}}, {"form": "[Al(SO₃)(H₂O)₄]⁺", "spin": "singlet", "shape": "octahedral", "donors": {"O of SO₃": 2, "H₂O": 4}, "free_energy_above_it_with_no_outer_waters_kJ_per_mol": {"ωB97M-V": 2.8, "PBE0-D3(BJ)": 7.3, "r²SCAN-D4": 10.6, "LC-ωPBE-D3(BJ)": 2.5}}], "B3LYP-D4_harmonic_wavenumbers_cm⁻¹": "44 122 130 151 160 167 193 208 211 222 241 256 267 285 301 316 324 344 351 389 419 427 428 458 466 492 504 578 608 672 691 709 720 751 769 891 937 974 1022 1448 1569 1587 1592 1595 2319 3176 3734 3736 3739 3777 3805 3808 3811 3824", "B3LYP-D4_atoms_Å": "Al 0.000 0.000 0.000; O 1.170 1.362 -0.562; S 1.042 2.279 -1.814; O -0.285 2.966 -1.682; O 0.847 1.188 -2.989; O -0.323 -0.625 -1.676; O -1.130 -1.373 0.777; O 1.539 -1.139 0.370; O -1.486 1.251 -0.066; O 0.221 0.599 1.857; H 1.104 0.546 2.262; H -2.358 0.901 -0.314; H -1.809 -1.791 0.222; H 1.410 -2.101 0.431; H 0.001 -1.513 -1.880; H -1.276 2.011 -0.681; H -1.491 -1.287 1.675; H 2.341 -0.992 -0.158; H -0.148 1.467 2.092; H 0.332 0.366 -2.590", "its_clusters_with_outer_waters": [{"its_form_in_this_cluster": {"form": "[Al(SO₃)(H₂O)₅]⁺", "spin": "singlet", "shape": "octahedral", "donors": {"O of SO₃": 1, "H₂O": 5}}, "hydrogen_bonds_given_to_the_outer_waters": 8, "hydrogen_bonds_taken_from_them": 5, "ωB97M-V_charge_on_them_e": 0.5, "B3LYP-D4_bonds_to_the_centre_Å": {"O of SO₃": [1.891], "H₂O": [1.9, 1.905, 1.913, 1.918, 1.961]}, "ωB97M-V_chemical_potential_less_that_with_no_outer_waters_kJ_per_mol": -66.0}], "the_first_cluster's_B3LYP-D4_atoms_Å": "Al 0.000 0.000 0.000; O 1.145 1.296 -0.766; S 1.084 2.065 -2.159; O -0.278 2.756 -2.125; O 0.958 0.937 -3.185; O -0.149 -0.932 -1.719; O -1.205 -1.279 0.735; O 1.476 -1.078 0.521; O -1.512 1.079 -0.476; O 0.066 0.874 1.701; H 0.945 0.906 2.182; H -2.377 0.647 -0.741; H -1.322 -2.207 0.398; H 1.349 -2.065 0.536; H 0.442 -1.739 -1.866; H -1.282 1.782 -1.140; H -1.353 -1.280 1.718; H 2.393 -0.915 0.136; H -0.345 1.789 1.790; H 0.154 -0.293 -2.431; O 1.162 -3.732 0.333; H 1.448 -4.356 1.017; H 0.206 -3.903 0.177; O 2.391 1.091 2.953; H 2.774 0.233 3.193; H 2.915 1.400 2.172; O 3.448 1.871 0.570; H 3.764 2.771 0.400; H 2.587 1.782 0.090; O -2.496 -2.252 -2.322; H -2.597 -2.486 -3.257; H -1.659 -1.735 -2.258; O 1.446 -2.920 -2.322; H 2.191 -2.337 -2.589; H 1.680 -3.311 -1.458; O 3.091 -0.816 -3.084; H 3.672 -0.743 -3.856; H 2.374 -0.147 -3.213; O -0.441 4.705 -0.209; H -0.400 4.052 -0.951; H -1.119 5.347 -0.468; O -3.782 -0.126 -1.124; H -4.334 0.380 -1.739; H -3.478 -0.915 -1.633; O -1.548 -3.754 -0.246; H -1.965 -3.437 -1.083; H -2.224 -4.275 0.214; O -1.484 -0.914 3.361; H -0.979 -1.510 3.935; H -0.897 -0.148 3.212; O -0.958 3.269 2.032; H -0.822 3.818 1.215; H -1.918 3.218 2.149; O 3.886 -0.682 -0.453; H 4.000 0.254 -0.190; H 3.717 -0.666 -1.425"}], "run_times": ["a search by a learned potential (OrbMol-v2, with a cheap continuum), with single points by B3LYP-D4 in C-PCM water in PySCF, 3 runs (3 to 22 atoms): 18 to 154 s each on 8 vCPUs (AMD EPYC).", "relaxation of the likeliest forms by B3LYP-D4 in C-PCM water, in PySCF, 2 runs (19 to 20 atoms): 181 to 576 s each on 8 vCPUs (AMD EPYC).", "a search by a learned potential (OrbMol-v2, with a cheap continuum), with single points and forces by B3LYP-D4 in C-PCM water in PySCF (22 atoms): 209 s on 8 vCPUs (AMD EPYC).", "relaxation of the likeliest forms by B3LYP-D4 in C-PCM water, in PySCF, 2 runs (3 to 4 atoms): 17 to 356 s each on 4 vCPUs (AMD EPYC).", "vibrations by B3LYP-D4 in C-PCM water, in PySCF, 2 runs (3 to 4 atoms): 5 to 20 s each on 4 vCPUs (AMD EPYC).", "def2-TZVPD single points in PySCF, in four functionals in SMD water, and in ωB97M-V also in C-PCM and a vacuum, 8 runs (3 to 20 atoms): 11 to 655 s each on 4 vCPUs (AMD EPYC, Intel Xeon).", "vibrations by B3LYP-D4 in C-PCM water, in PySCF, 4 runs (17 to 20 atoms): 289 to 382 s each on 16 vCPUs (AMD EPYC, Intel Xeon).", "a search of outer waters by a learned potential (OrbMol-v2, with a cheap continuum), 8 runs (40 to 56 atoms): 334 to 1,430 s each on 32 vCPUs (AMD EPYC, Intel Xeon).", "relaxation with outer waters by B3LYP-D4 in C-PCM water, in PySCF, 8 runs (40 to 56 atoms): 340 to 1,426 s each on 16 vCPUs (AMD EPYC, Intel Xeon).", "vibrations with outer waters by B3LYP-D4 in C-PCM water, in PySCF, 12 runs (40 to 56 atoms): 1,008 to 2,334 s each on 32 vCPUs (AMD EPYC, Intel Xeon).", "def2-TZVPD single points in PySCF, in three functionals in SMD water, 3 runs (55 atoms): 827 to 2,255 s each on 16 vCPUs (AMD EPYC).", "def2-TZVPD single points in PySCF, in three functionals in SMD water, 3 runs (40 atoms): 898 to 1,031 s each on 8 vCPUs (AMD EPYC).", "a search by a learned potential (OrbMol-v2, with a cheap continuum), with single points and forces by B3LYP-D4 in C-PCM water in PySCF (20 atoms): 401 s on 16 vCPUs (AMD EPYC).", "def2-TZVPD single points in PySCF, in three functionals in SMD water, 2 runs (56 atoms): 725 to 1,479 s each on 32 vCPUs (AMD EPYC, Intel Xeon)."]}